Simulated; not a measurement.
{"material": "amorphous Zr₂Al₂O₇", "defect": "Cr in place of Al", "method": "These results are calculated by density functional theory, in the hybrid HSE06 unless a key names another functional. The film is modelled by 6 periodic cells, with no surface, which were chosen from 8 for a low energy and a wide gap. First the learned potential PET-MAD-S 1.6 quenched them from the melt at about 60 K/ps, with springs to keep hot anions from pairing. r²SCAN then aged each by keeping whichever of over 100 local disturbances lowered it, and r²SCAN+rVV10 relaxed it to zero stress. Plain r²SCAN then relaxed its atoms once more. Each site is a random Al atom of a cell. The film only relaxes about the defect, and isn't melted or annealed with it, so an impurity that was there during growth may be bonded otherwise. Our plane-wave PAW DFT code relaxed each charge at fixed volume and spin, first in r²SCAN (500 eV) from distorted starts and from the neighbouring charges' structures, and then in HSE06 (450 eV) from the best of those, and at some sites also from the bond that two holes make in the cell with nothing added, at Γ. Spin–orbit coupling and zero-point motion are left out. Charged cells have Kumagai and Oba's correction, and vertical levels that of Gake et al., both in our own code, with the film's dielectric constants from perturbation theory in r²SCAN, at Γ in one to three of its cells. A carrier that is trapped away from the defect gets a point charge of its own, even in a neutral cell. Where such a neutral has one pair and no spin, the defect's point charge is shifted by the dipole of the ions' moves. With a distant carrier the correction is rough, and can be off by more than the error stated below.", "known_error": "In our tests, mostly on vacancies, H and main-group guests in oxides and nitrides, a site's thermodynamic level in HSE06 moved by 0.05 eV in VASP at the same structures (root mean square), by 0.2 in a cell four times as large, and by 0.2 with 60% more starts, which moved a mean of six sites by 0.1. Most hardly moved, and a few by 1 eV or more. Those starts moved HSE06's vertical levels by 0.4 eV, and formation energies in both HSE06 and r²SCAN by 0.2, apart from two sites in Si₃N₄. Where we compared them, HSE06's gaps of such cells lay from about 1.5 eV under measured ones (SiO₂ and AlN) to about 1 over (Nb₂O₅), so whether a level near an edge is in a real film's gap isn't settled.", "check_against_measurements": "In HSE06, eleven vertical levels in amorphous oxides were 0.9 eV from measured absorption, photoemission and detrapping energies (root mean square), which misses our bar of 0.6, though an absorption also has the attraction that these leave out. The error in a change was 1.2 eV, against 2.1 for predicting none. HSE06's thermodynamic levels in two silicate glasses failed against redox potentials in melts: under 80% of pairs were in order, and changes were worse than predicting none. A melt compensates each charge and these cells don't, and the errors follow the defect's charge, by about 1 eV for each unit.", "definitions": "A level is the Fermi level at which two relaxed charges are equal in energy, whatever barrier lies between them. A vertical level keeps the atoms of its first charge, and has no attraction between electron and hole. Each method's edges are its own highest filled and lowest empty levels of the same cell with nothing added. They can be tail states, and they and the film's own traps can lie on the miscoordinated atoms that a fast quench leaves. U is the level at which a charge gains an electron less that at which it loses one. It is given only at sites where every carrier is on or beside the defect, and the spin on the Cr changes in both steps with no bond between anions made or broken, so its mean needn't be the difference of the mean levels. A carrier counts as spread if under about half of it lies in a sphere of 15 atoms' volume. So small a cell can't hold a shallow, hydrogen-like state. A state with no unpaired electron is spin-restricted. Some vertical levels' final states were also tried with two unpaired electrons, of parallel or opposed spins, and the lowest that is on or beside the defect counts. Each method has its own state of each charge, which is the lowest that it found before any correction, except that one with a spread carrier has to be 0.7 eV lower to count, and one with a carrier trapped elsewhere 0.5 eV. Charges that weren't tried can be lower, as the film itself can trap further carriers. A bond is any contact within 0.45 Å of the covalent radii's sum that no third atom bridges at over 80°. But two cations, or two anions, that have two N or O neighbours in common count as bonded only if they share a filled orbital near the gap. Formation energies have the Fermi level at the method's own valence edge, and exchange atoms with bcc Cr and fcc Al. They leave out what the glass itself gained, where undoing the defect shows a gain. If the Cr held all the change, its formal valence would be the charge plus 3. An atom's spin or share is that in its Voronoi cell. Where a state lists contacts between the film's cations, two that have an N or O neighbour in common appear only if they share a filled orbital near the gap. A real bond can be missing from that list.", "charges_tried": ["+3", "+2", "+1", "0", "−1"], "site": "4 of 6", "place_angstrom": [7.26, 8.46, 2.86], "bonds_of_the_Al_that_was_there_in_r2scan": "O at 1.77, O at 1.84, O at 1.84, O at 1.87, O at 2.01 Å", "the_host_cells_atoms_by_number_of_bonds_in_r2scan": {"Al": {"4": 10, "5": 8, "6": 2}, "O": {"2": 2, "3": 54, "4": 13, "5": 1}, "Zr": {"5": 1, "6": 8, "7": 10, "8": 1}}, "structure_before_relaxing_made_from_the_r2scan_host": {"lattice_angstrom": [[10.825, 0.363, -0.146], [0.36, 10.8, 0.11], [-0.147, 0.114, 10.931]], "positions_angstrom": {"Al1": [8.62, 1.6, 8.9], "Al2": [7.58, 10.21, 0.3], "Al3": [9.9, 3.07, 6.56], "Al4": [7.28, 7.01, 9.49], "Al5": [2.55, 7.29, 1.94], "Al6": [4.23, 2.61, 1.33], "Al7": [7.4, 5.77, 1.21], "Al8": [0.47, 0.32, 7.69], "Al9": [0.63, 0.97, 4.49], "Al10": [3.41, 1.1, 4.15], "Al11": [5.43, 6.5, 3.53], "Al12": [4.3, 4.5, 7.26], "Al13": [2.96, 9.18, 3.81], "Al14": [6.0, 3.12, 3.83], "Al15": [-0.04, 1.85, 0.77], "Al16": [5.66, 9.37, 5.38], "Al17": [8.4, 4.58, 8.65], "Al18": [2.14, 2.72, 6.81], "Al19": [8.94, 8.15, 7.1], "O20": [10.21, 2.54, 4.97], "O21": [6.53, 9.32, 1.5], "O22": [3.67, 8.76, 9.24], "O23": [0.43, 10.71, 1.55], "O24": [4.21, 10.71, 0.08], "O25": [4.81, 0.51, 8.17], "O26": [4.79, 2.16, 4.75], "O27": [2.15, 1.82, 5.27], "O28": [8.53, 4.0, 7.0], "O29": [3.69, 6.69, 3.3], "O30": [4.61, 6.11, 6.29], "O31": [0.76, 6.1, 5.64], "O32": [2.18, 10.78, 3.63], "O33": [6.29, 4.76, 0.22], "O34": [-0.23, 4.74, 3.29], "O35": [3.4, 4.2, 1.33], "O36": [8.05, 9.9, 3.7], "O37": [4.32, 10.17, 4.61], "O38": [8.63, 4.89, 4.64], "O39": [10.26, 11.22, 3.91], "O40": [4.17, 5.38, 8.77], "O41": [3.5, 7.03, 0.4], "O42": [6.34, 9.62, 10.0], "O43": [1.32, 6.0, 1.52], "O44": [7.97, 8.26, 8.53], "O45": [9.11, 2.29, 1.45], "O46": [7.23, 1.41, 7.67], "O47": [8.36, 7.0, 5.92], "O48": [5.66, 8.69, 7.03], "O49": [9.15, 9.68, 1.04], "O50": [2.59, 8.17, 5.22], "O51": [3.8, 2.76, 7.63], "O52": [1.46, 5.86, 9.66], "O53": [1.82, 1.6, 0.18], "O54": [6.36, 6.85, 2.08], "O55": [3.65, 8.99, 2.11], "O56": [10.57, 7.65, 7.48], "O57": [10.7, 8.15, 10.39], "O58": [1.82, 1.35, 8.07], "O59": [0.53, 3.49, 7.22], "O60": [8.59, 10.71, 9.57], "O61": [8.31, 6.47, 10.85], "O62": [1.35, 8.34, 2.83], "O63": [5.57, 7.18, 9.95], "O64": [4.28, 2.88, 10.47], "O65": [8.04, 4.44, 2.07], "O66": [5.87, 3.84, 6.74], "O67": [10.41, 8.63, 4.76], "O68": [6.79, 1.08, 0.3], "O69": [8.05, 3.19, 9.64], "O70": [8.78, 9.86, 6.69], "O71": [3.44, 1.49, 2.39], "O72": [2.33, 7.25, 7.62], "O73": [7.53, 2.31, 4.31], "O74": [1.0, 10.54, 6.13], "O75": [5.95, 4.93, 4.22], "O76": [0.12, 3.72, 0.63], "O77": [2.59, 4.58, 6.71], "O78": [10.08, 1.5, 10.01], "O79": [9.78, 1.59, 7.48], "O80": [2.48, 4.45, 4.0], "O81": [8.9, 7.62, 2.83], "O82": [6.11, 8.03, 4.27], "O83": [0.55, 2.24, 2.78], "O84": [1.88, 9.37, 0.04], "O85": [9.94, 5.39, 8.88], "O86": [7.17, 5.76, 8.25], "O87": [0.75, 9.53, 8.53], "O88": [5.77, 2.88, 2.13], "O89": [6.55, 10.82, 5.9], "Zr90": [4.49, 7.41, 8.03], "Zr91": [0.79, 5.48, 7.75], "Zr92": [1.76, 7.99, 9.61], "Zr93": [8.18, 0.37, 4.97], "Zr94": [7.35, 2.85, 0.66], "Zr95": [2.52, 10.81, 1.46], "Zr96": [4.41, 5.19, -0.19], "Zr97": [9.41, 3.4, 3.21], "Zr98": [10.46, 10.26, 10.58], "Zr99": [5.48, 1.82, 6.74], "Zr100": [9.79, 6.57, 4.32], "Zr101": [1.53, 4.06, 2.33], "Zr102": [7.21, 5.27, 6.0], "Zr103": [2.76, 5.99, 5.14], "Zr104": [10.26, 9.55, 2.82], "Zr105": [10.56, 6.12, 10.76], "Zr106": [4.77, 8.91, 11.19], "Zr107": [3.39, 1.39, 9.45], "Zr108": [0.95, 8.51, 6.37], "Zr109": [7.04, 10.16, 8.16], "Cr110": [7.26, 8.46, 2.86]}}, "gap_in_hse06_ev": 5.17, "gap_in_r2scan_ev": 4.0, "levels": [{"charges": "+3/+2", "above_valence_edge_in_hse06_ev": 1.42, "below_conduction_edge_in_hse06_ev": 3.75, "above_valence_edge_in_r2scan_ev": 0.54, "notes_on_hse06": ["Here a carrier lies mainly on the film's atoms beyond the defect's first neighbours at charge +3, in a trap that the film has anyway or that the defect made."]}, {"charges": "+2/+1", "above_valence_edge_in_hse06_ev": 0.69, "below_conduction_edge_in_hse06_ev": 4.48, "above_valence_edge_in_r2scan_ev": 0.43}, {"charges": "+1/0", "above_valence_edge_in_hse06_ev": 2.01, "below_conduction_edge_in_hse06_ev": 3.17, "above_valence_edge_in_r2scan_ev": 1.62}, {"charges": "0/−1", "above_valence_edge_in_hse06_ev": 3.72, "below_conduction_edge_in_hse06_ev": 1.45, "above_valence_edge_in_r2scan_ev": 3.19}, {"charges": "+3/+1", "above_valence_edge_in_hse06_ev": 1.06, "below_conduction_edge_in_hse06_ev": 4.12, "above_valence_edge_in_r2scan_ev": 0.49, "notes_on_hse06": ["Here a carrier lies mainly on the film's atoms beyond the defect's first neighbours at charge +3, in a trap that the film has anyway or that the defect made."]}], "vertical_levels": [{"from_charge": "+2", "to_charge": "+3", "above_valence_edge_in_hse06_ev": -0.41, "below_conduction_edge_in_hse06_ev": 5.58, "notes_on_hse06": ["Here it lies within the valence band."]}, {"from_charge": "+2", "to_charge": "+1", "above_valence_edge_in_hse06_ev": 2.57, "below_conduction_edge_in_hse06_ev": 2.6}, {"from_charge": "+1", "to_charge": "0", "above_valence_edge_in_hse06_ev": 3.56, "below_conduction_edge_in_hse06_ev": 1.61}, {"from_charge": "0", "to_charge": "+1", "above_valence_edge_in_hse06_ev": 0.54, "below_conduction_edge_in_hse06_ev": 4.63}, {"from_charge": "0", "to_charge": "−1", "above_valence_edge_in_hse06_ev": 5.09, "below_conduction_edge_in_hse06_ev": 0.08}, {"from_charge": "−1", "to_charge": "0", "above_valence_edge_in_hse06_ev": 2.35, "below_conduction_edge_in_hse06_ev": 2.83}], "u_by_charge_in_hse06_ev": {"+1": 1.31, "0": 1.72}, "states_in_hse06": [{"charge": "+3", "unpaired_electrons": 2, "carriers": "some trapped elsewhere in the film", "lowest_of_the_charges_tried_at_fermi_levels": "below 1.06 eV", "formation_energy_in_r2scan_ev": 0.34, "correction_included_in_hse06_ev": 1.08, "bonds_of_the_added_Cr": "O at 1.75, O at 1.81, O at 1.84, O at 1.88, O at 2.02 Å", "new_bonds_between_anions": ["O43–O62 at 1.48 Å"], "atoms_with_most_spin": [{"atom": "Cr110", "spin": 1.92}], "trapped_pairs": [{"what": "two holes, in a new bond", "mainly_on": [{"atom": "O43", "from_the_added_atom_angstrom": 5.6, "bonds": "O at 1.49, Al at 1.86, Zr at 2.39, Zr at 2.40 Å"}, {"atom": "O62", "from_the_added_atom_angstrom": 4.8, "bonds": "O at 1.49, Al at 1.91, Zr at 2.68 Å"}]}], "other_minima": [{"uncorrected_energy_over_this_in_hse06_ev": 0.63, "unpaired_electrons": 0, "carriers": "on or beside the defect"}, {"uncorrected_energy_over_this_in_hse06_ev": 1.05, "unpaired_electrons": 2}], "unpaired_electrons_tried_in_either_method": [0, 2], "starts": {"HSE06": 3, "r²SCAN": 15}, "largest_force_ev_per_angstrom": 0.02, "relaxed_positions_of_atoms_that_moved_over_0.15_angstrom": {"Al5": [2.82, 7.17, 2.02], "Al13": [3.12, 9.33, 3.96], "Al15": [-0.25, 2.11, 0.54], "O20": [9.98, 2.32, 5.13], "O21": [6.37, 9.36, 1.53], "O23": [0.41, 10.15, 1.77], "O25": [5.04, 0.57, 8.14], "O29": [3.84, 6.52, 3.31], "O34": [-0.24, 4.7, 3.14], "O37": [4.4, 10.3, 4.66], "O38": [8.86, 4.84, 4.73], "O46": [7.44, 1.41, 7.49], "O49": [8.94, 9.65, 1.04], "O50": [2.54, 8.12, 5.05], "O53": [1.49, 1.81, 0.71], "O55": [3.33, 8.89, 2.24], "O58": [1.96, 1.3, 8.16], "O62": [1.05, 7.03, 2.73], "O67": [10.53, 8.56, 4.6], "O75": [6.13, 4.95, 4.27], "O76": [0.02, 3.88, 0.64], "O79": [9.95, 1.58, 7.63], "O83": [0.47, 2.24, 3.16], "O84": [1.83, 9.55, -0.09], "Zr93": [8.29, 0.57, 5.14], "Zr95": [2.38, 10.84, 1.5], "Zr98": [10.36, 10.2, 10.7], "Zr99": [5.61, 1.91, 6.67], "Zr100": [9.95, 6.52, 4.22], "Zr101": [1.5, 3.79, 2.31], "Zr102": [7.37, 5.24, 6.02], "Zr104": [9.95, 9.57, 2.89], "Zr105": [10.47, 6.18, 10.65], "Zr106": [4.69, 8.92, 11.01], "Zr107": [3.64, 1.32, 9.34]}}, {"charge": "+2", "unpaired_electrons": 1, "carriers": "on or beside the defect", "formation_energy_in_r2scan_ev": 0.89, "correction_included_in_hse06_ev": 0.5, "bonds_of_the_added_Cr": "O at 1.66, O at 1.67, O at 1.70, O at 1.75 Å", "atoms_with_most_spin": [{"atom": "Cr110", "spin": 0.96}], "other_minima": [{"uncorrected_energy_over_this_in_hse06_ev": -0.04, "unpaired_electrons": 3, "carriers": "some trapped elsewhere in the film"}, {"uncorrected_energy_over_this_in_hse06_ev": 0.1, "unpaired_electrons": 3, "carriers": "some trapped elsewhere in the film"}, {"uncorrected_energy_over_this_in_hse06_ev": 1.07, "unpaired_electrons": 1, "carriers": "some trapped elsewhere in the film"}], "unpaired_electrons_tried_in_either_method": [1, 3], "starts": {"HSE06": 5, "r²SCAN": 17}, "largest_force_ev_per_angstrom": 0.039, "relaxed_positions_of_atoms_that_moved_over_0.15_angstrom": {"Al7": [7.45, 5.84, 1.37], "Al11": [4.76, 5.51, 2.9], "Al14": [6.02, 2.93, 3.85], "Al15": [0.02, 1.89, 0.55], "O21": [6.63, 9.18, 1.56], "O29": [3.54, 6.73, 3.3], "O33": [6.56, 4.66, -0.01], "O35": [3.83, 4.42, 1.7], "O36": [8.24, 9.79, 3.6], "O45": [9.26, 2.36, 1.35], "O46": [7.33, 1.33, 7.52], "O54": [5.76, 6.33, 1.69], "O62": [1.41, 8.49, 2.69], "O64": [4.18, 3.02, 10.59], "O67": [10.4, 8.53, 4.51], "O71": [3.36, 1.62, 2.42], "O75": [5.77, 4.71, 4.14], "O76": [0.28, 3.72, 0.62], "O78": [10.18, 1.45, 9.84], "O79": [9.74, 1.51, 7.33], "O81": [8.26, 7.16, 2.78], "O82": [6.15, 8.28, 4.22], "O83": [0.57, 2.33, 2.97], "O88": [5.88, 2.73, 2.13], "Zr93": [8.37, 0.61, 5.41], "Zr96": [4.72, 5.29, -0.12], "Zr104": [10.41, 9.8, 2.77], "Cr110": [7.27, 8.58, 3.02]}}, {"charge": "+1", "unpaired_electrons": 2, "carriers": "on or beside the defect", "lowest_of_the_charges_tried_at_fermi_levels": "above 1.06 eV and below 2.01 eV", "formation_energy_in_r2scan_ev": 1.32, "correction_included_in_hse06_ev": 0.2, "bonds_of_the_added_Cr": "O at 1.73, O at 1.80, O at 1.85, O at 1.85, O at 2.03 Å", "atoms_with_most_spin": [{"atom": "Cr110", "spin": 1.92}], "unpaired_electrons_tried_in_either_method": [0, 2], "starts": {"HSE06": 1, "r²SCAN": 12}, "largest_force_ev_per_angstrom": 0.044}, {"charge": "0", "unpaired_electrons": 3, "carriers": "on or beside the defect", "lowest_of_the_charges_tried_at_fermi_levels": "above 2.01 eV and below 3.72 eV", "formation_energy_in_r2scan_ev": 2.94, "bonds_of_the_added_Cr": "O at 1.87, O at 1.90, O at 1.98, O at 1.98, O at 2.04 Å", "atoms_with_most_spin": [{"atom": "Cr110", "spin": 2.77}], "unpaired_electrons_tried_in_either_method": [1, 3], "starts": {"HSE06": 1, "r²SCAN": 10}, "largest_force_ev_per_angstrom": 0.041, "relaxed_positions_of_atoms_that_moved_over_0.15_angstrom": {"O21": [6.33, 9.48, 1.5], "O23": [0.34, 10.57, 1.64], "O49": [8.99, 9.6, 1.1], "O53": [1.68, 1.66, 0.36], "O81": [9.09, 7.59, 2.88], "Cr110": [7.34, 8.52, 2.74]}}, {"charge": "−1", "unpaired_electrons": 4, "carriers": "on or beside the defect", "lowest_of_the_charges_tried_at_fermi_levels": "above 3.72 eV", "formation_energy_in_r2scan_ev": 6.13, "correction_included_in_hse06_ev": 0.03, "bonds_of_the_added_Cr": "O at 1.96, O at 1.96, O at 2.07, O at 2.09, O at 2.26 Å", "atoms_with_most_spin": [{"atom": "Cr110", "spin": 3.62}], "unpaired_electrons_tried_in_either_method": [0, 2, 4], "starts": {"HSE06": 1, "r²SCAN": 12}, "largest_force_ev_per_angstrom": 0.028, "relaxed_positions_of_atoms_that_moved_over_0.15_angstrom": {"O21": [6.36, 9.48, 1.43], "O53": [1.73, 1.63, 0.3], "O81": [9.25, 7.58, 2.78], "O82": [6.01, 7.84, 4.49]}}]}